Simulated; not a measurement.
{"formula": "PbMoO4", "space_group": "I4_1/a", "property": "the elastic constants, and the bulk, shear and Young's moduli, in a hybrid", "method": {"name": "small strains in a hybrid, starting from the crystal as relaxed in B3LYP", "program": "dft", "run_in": "B3LYP", "as_run": ["The DFT code strained the relaxed crystal in B3LYP. Its stresses are corrected for a coarse k-mesh by runs of r²SCAN."], "in_general": "The crystal is strained slightly along each independent direction, in the hybrid that relaxed it and its own magnetic order. Each cell's atoms are relaxed on a coarse k-mesh, and r²SCAN's change of stress on a fine one corrects for that, except in a magnetic or correlated insulator, or where a strain nearly closes r²SCAN's gap. The moduli are Hill's means at 0 K. The DFT code relaxes the crystal and each strained cell's atoms, and gives the stresses. Our own scripts combine them and fit the constants."}, "notes": ["The DFT code strained the relaxed crystal in B3LYP. Its stresses are corrected for a coarse k-mesh by runs of r²SCAN."], "structure": {"origin_choice": 2, "cell": {"a": 5.528, "c": 12.332}, "sites": [["Pb", "4a", 0, 0.25, 0.125], ["Mo", "4b", 0, 0.25, 0.625], ["O", "16f", 0.132, 0.017, 0.7043]], "relaxed_in": "B3LYP", "starting_structure": "a measured one from the Crystallography Open Database"}, "values": {"bulk_modulus_in_GPa": 66, "shear_modulus_in_GPa": 22, "Young's_modulus_in_GPa": 58}, "notes_on_the_results": {"notes": ["Elastic constants in GPa (atoms relaxed under strains of about 1%, x along a and y in the plane of a and b): C₁₁ = 96.6, C₁₂ = 61.3, C₁₃ = 49.0, C₃₃ = 87.7, C₄₄ = 23.1, C₆₆ = 30.2, C₁₆ = −12.0.", "A polycrystal, by Hill's mean: bulk modulus 66.3 GPa, shear modulus 21.6 GPa, Young's modulus 58.3 GPa, Poisson's ratio 0.35.", "Held at the hybrid's lattice and not its own, and with its atoms relaxed, r²SCAN gives a bulk modulus of 58.5 GPa and a shear modulus of 16.0 GPa."]}, "run_times": {"this_calculation": ["r²SCAN relaxation in a fixed cell for the elastic constants, 5 runs (12 atoms, 128 k-points): from 12 s (4 steps) to 52 s (7 steps) on 16 vCPUs (AMD EPYC), summing to 3.0 min.", "B3LYP relaxation in a fixed cell for the elastic constants, 4 runs (12 atoms, 16 k-points): from 1.8 min (5 steps) to 4.1 min (7 steps) on 16 vCPUs, summing to 10 min.", "r²SCAN single point for the elastic constants, 8 runs (12 atoms): from 6 s (16 k-points) to 24 s (128 k-points) on 4 vCPUs (Intel Xeon), summing to 1.8 min.", "Together these used 3.7 vCPU-hours."]}}